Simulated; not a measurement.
{"formula": "Sc2Zr5O13", "space_group": "R3", "property": "orbital make-up of the electronic states", "method": {"name": "r²SCAN, with Löwdin's projections of the states", "program": "our DFT code", "known_error": "In our tests on 61 crystals, our DFT code and VASP agreed within 0.05 eV on a centre and 1 point on a share nine times in ten, but another choice of orbitals often changes a share by 10 to 60% of itself, and typically moves a centre by 0.1 eV, or by 0.3 for an early metal's d and 0.7 for a metal's p."}, "notes": ["Our DFT code projects the states on free atoms' orbitals, made orthogonal by Löwdin's method, and our own script averages over energy, so counts and shares are approximate.", "A shell's centre is the mean energy of the middle 80% of its filled states, over all its element's atoms, and its marks are the means around their 10% and 90% points. Its count includes its share of the bonds, so a formally empty shell has one too.", "What a shell has below the lowest energy that is counted, as in the 2s bands of N, O and F, is left out, so its count can be short.", "Energies are from the valence-band top, and states are counted down to −12 eV. A shell may have gaps between its marks, so its centre is a mean and needn't be a level. Weight in a distant band can pull a mark far out, and the centre too.", "The shares of the highest filled and the lowest empty state are means over any states that are degenerate with them. Those within 0.3 eV can differ, since a flatter band nearby can outweigh that state.", "The rest of the states lies in shells that aren't named, such as most elements' outer s, or in no orbital, as between the atoms. Most metals' empty p shells aren't projected on, so their neighbours' counts and shares take in part of that weight.", "The d shell of Sc is wide enough to take in part of the neighbours' states, so its weight in the filled states can be too high.", "The remaining notes are on the crystal's structure and ground state.", "The gap in r²SCAN is typically 20 to 30% too narrow, by our tests."], "structure": {"cell": {"a": 9.57, "c": 17.37}, "sites": [["Sc", "3a", 0, 0, 0], ["Sc", "9b", 0.0394, 0.2648, 0.6652], ["Zr", "3a", 0, 0, 0.4978], ["Zr", "9b", 0.0356, 0.2266, 0.1703], ["Zr", "9b", 0.1041, 0.705, 0.9905], ["Zr", "9b", 0.1473, 0.7061, 0.4848], ["O", "3a", 0, 0, 0.1358], ["O", "3a", 0, 0, 0.8488], ["O", "9b", 0.0168, 0.8189, 0.4358], ["O", "9b", 0.0245, 0.1953, 0.2945], ["O", "9b", 0.0386, 0.2509, 0.791], ["O", "9b", 0.0728, 0.2387, 0.045], ["O", "9b", 0.1173, 0.7013, 0.8643], ["O", "9b", 0.1468, 0.4659, 0.2189], ["O", "9b", 0.1572, 0.6925, 0.3604], ["O", "9b", 0.1671, 0.7324, 0.6123]], "relaxed_in": "r²SCAN", "starting_structure": "a calculated one from the Materials Project"}, "values": {"filled_shells": {"Sc 3d": {"electrons_per_atom": 1.1, "centre_eV": -2.56, "lower_mark_eV": -4.1, "upper_mark_eV": -0.8}, "Zr 4d": {"electrons_per_atom": 1.7, "centre_eV": -3.31, "lower_mark_eV": -4.7, "upper_mark_eV": -1.3}, "O 2p": {"electrons_per_atom": 4.9, "centre_eV": -2.2, "lower_mark_eV": -4.2, "upper_mark_eV": -0.5}}, "shares_within_0.3_eV_of_the_valence_band_top_percent": {"O 2p": 95, "Zr 4d": 2, "Sc 3d": 1, "the rest": 2}, "shares_within_0.3_eV_of_the_conduction_band_bottom_percent": {"Zr 4d": 70, "Sc 3d": 17, "O 2p": 10, "the rest": 3}, "shares_of_the_highest_filled_state_percent": {"O 2p": 95, "Zr 4d": 3, "Sc 3d": 1, "the rest": 1}, "shares_of_the_lowest_empty_state_percent": {"Zr 4d": 71, "Sc 3d": 18, "O 2p": 9, "the rest": 2}}, "ground_state": {"method": "r²SCAN", "program": "our DFT code", "energy_above_hull_meV_per_atom": 38, "magnetic_order": "none"}, "run_times": {"this_property": ["Our DFT code, r²SCAN single point with density of states (40 atoms, 4×4×4 k-mesh, 8×8×8 k-mesh for the density of states): 2.6 min on 16 vCPUs (AMD EPYC)."]}}